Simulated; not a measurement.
{"formula": "NiIr2Se5", "space_group": "Cmcm", "property": "one free layer's structure and bands, and the energy to peel it off the crystal", "method": {"name": "r²SCAN+rVV10", "program": "dft", "known_error": "Layers with moments or a Hubbard U are all but untested against measurement, and in our tests of r²SCAN+rVV10 on others its exfoliation energies lay within the wide scatter of measurements for three crystals and 35% under the one measurement for a fourth, and of gapless layers only graphene has been compared, whose work function it put 0.3 eV too low."}, "notes": ["The layer's values leave out spin–orbit coupling.", "The free layer keeps the order of spins that it has within the crystal, and no other was tried.", "r²SCAN can give a metal moments that the real one lacks, so the layer's may be false, and so may the bands that it has with them.", "The shortest contact between the crystal's layers is Se–Se.", "The layer was relaxed with about 14 Å of vacuum between its images, keeping its symmetry, and wasn't tested for distortions or unstable vibrations. Its cell is converged to about 0.3% by its stress, with any steps made between relaxations in fixed cells.", "The space group and the ground state are the bulk crystal's, as are the sizes of the errors in the later notes, though their warnings about the method hold for the layer too.", "The remaining notes are on the crystal's structure and ground state.", "Without a U, r²SCAN+rVV10 can turn an insulating sulfide or selenide with moments into a metal, as r²SCAN did GaV₄S₈ in our tests, though most such metals had no gap in HSE06 either.", "r²SCAN+rVV10 can give a metal moments that are too large, or that the real one lacks, and can choose the wrong order."], "caution": "Some of these results are doubtful; see the notes after them.", "values": {"exfoliation_energy_meV_per_Å2": 21.8, "exfoliation_energy_meV_per_atom": 75, "layer_band_gap_eV": 0.0, "layer_states_at_fermi_level_per_eV_per_atom": 0.43, "layer_work_function_eV": 5.09, "layer_magnetic_order": "antiferromagnetic", "layer_thickness_between_outermost_nuclei_Å": 3.99, "layer_strain_when_freed_percent": {"least": -0.7, "greatest": -0.1}, "layer_spacing_in_the_crystal_Å": 6.13, "shortest_contact_between_layers_Å": 3.56}, "structure": {"free_layer": {"layer_group_in_its_standard_setting": "pmmn", "cell": {"a": 3.598, "b": 15.058, "gamma": 90.0}, "columns": ["element", "x", "y", "height_Å", "moment_within_its_sphere_μB"], "atoms": [["Ni", 0.75, 0.25, -0.468, -0.73], ["Ni", 0.25, 0.75, 0.468, 0.73], ["Ir", 0.25, 0.1068, -0.335, -0.15], ["Ir", 0.25, 0.3932, -0.335, -0.15], ["Ir", 0.75, 0.6068, 0.335, 0.15], ["Ir", 0.75, 0.8932, 0.335, 0.15], ["Se", 0.75, 0.1417, -1.993, -0.03], ["Se", 0.75, 0.3583, -1.993, -0.03], ["Se", 0.25, 0.5498, -1.164, 0.02], ["Se", 0.25, 0.9502, -1.164, 0.02], ["Se", 0.75, 0.75, -1.065, 0.07], ["Se", 0.25, 0.25, 1.065, -0.07], ["Se", 0.75, 0.0498, 1.164, -0.02], ["Se", 0.75, 0.4502, 1.164, -0.02], ["Se", 0.25, 0.6417, 1.993, 0.03], ["Se", 0.25, 0.8583, 1.993, 0.03]], "relaxed_in": "r²SCAN+rVV10"}, "bulk_crystal": {"cell": {"a": 3.601, "b": 12.258, "c": 15.158}, "sites": [["Ni", "4c", 0, 0.2024, 0.25], ["Ir", "8f", 0, 0.2814, 0.6057], ["Se", "4c", 0, 0.8278, 0.25], ["Se", "8f", 0, 0.0834, 0.1384], ["Se", "8f", 0, 0.3428, 0.0514]], "relaxed_in": "r²SCAN+rVV10", "starting_structure": "a calculated one from the Open Quantum Materials Database"}}, "ground_state": {"method": "r²SCAN+rVV10", "program": "dft", "energy_above_hull_meV_per_atom": 120, "magnetic_order": "antiferromagnetic"}, "notes_on_the_results": {"notes": ["Another pattern of opposed spins may be lower in the crystal.", "The remaining notes are on the crystal's structure and ground state.", "Spin–orbit coupling takes the ground state's density of states at the Fermi level from 0.48 to 0.60 per eV per atom."]}, "run_times": {"this_property": ["r²SCAN+rVV10 single point, 11 runs (16 atoms, spin-polarised): from 45 s (64 k-points, cell with vacuum) to 8.7 min (660 k-points) on 16 vCPUs, summing to 37 min.", "r²SCAN+rVV10 relaxation in a fixed cell, 4 runs (16 atoms, 60 k-points, spin-polarised, cell with vacuum): from 48 s (5 steps) to 77 s (7 steps) on 16 vCPUs (AMD EPYC), summing to 4.0 min.", "r²SCAN+rVV10 single point with band energies (16 atoms, 64 k-points, bands at 86 k-points, spin-polarised, cell with vacuum): 1.9 min on 16 vCPUs (AMD EPYC).", "Together these used 11 vCPU-hours."]}}